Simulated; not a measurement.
{"formula": "TiO2", "space_group": "I4_1/amd", "property": "point defect", "of": {"defect": "interstitial P"}, "method": {"name": "HSE06 supercell at one k-point, with the atoms relaxed from where r²SCAN left them after a search in PBEsol, and corrected for its size, with r²SCAN's changes of energy in a larger supercell of 144 atoms", "program": "VASP 6.6.1, with our DFT code for the band gap and the permittivities, and pydefect 0.10.1 for the correction", "known_error": "This sort of defect wasn't checked systematically, but donors' levels deeper than 0.1 eV were 0.3 eV from measured ones on average, and anion vacancies' 0.5 eV; those tests had no larger supercell and no relaxation in the hybrid. This method failed a later check on impurities of many sorts, though it would have passed without the cases in Ge. It missed 11 of 52 measured levels, and we allowed at most a fifth. With each missed one put at a band edge, it was off by 17% of the gap on average, and a guess of mid-gap by 24%. That leaves out 54 more, which it hadn't settled or hadn't been run for. Of the 33 in hosts other than Ge it missed 2, and was off by 9%, against that guess's 24%."}, "notes": ["Charges from +5 to −3 were calculated, in a supercell of 72 atoms whose images lie 9.6 Å apart. There, at one mean-value k-point, away from Γ, VASP relaxed 34 defect structures with PBEsol, and then, with r²SCAN, the best at each charge that the defect held. A relaxation stops, often at its first step in the second functional, once it is predicted to gain under 4 meV more in the first or 8 meV in the second, and that gain is counted. One that runs out of steps may have up to 50 meV left. The size correction (after Kumagai and Oba) uses a static permittivity of 27 to 57 by axis.", "Only its likeliest places were calculated, so a lower one may have been missed. Only the nearest neighbours are listed, so longer bonds may be left out.", "A shallow level's depth isn't the hybrid's own, since the model takes its mass and permittivity from the study in r²SCAN. In such a compound of Ti, HSE06's gap may be too wide as well as too narrow, and the levels' depths err with it.", "The remaining notes are on the crystal's structure and ground state.", "The gap in r²SCAN is typically 20 to 30% too narrow, by our tests."], "caution": "Some of these results are doubtful; see the notes after them.", "structure": {"origin_choice": 2, "cell": {"a": 3.778, "c": 9.583}, "sites": [["Ti", "4a", 0, 0.75, 0.125], ["O", "8e", 0, 0.25, 0.0823]], "relaxed_in": "r²SCAN", "starting_structure": "a measured one from the Crystallography Open Database"}, "values": {"host_band_gap_eV": 3.67, "stable_charges": null, "transition_levels": [{"charges": "+5/+4", "above_valence_band_eV": 3.56, "below_conduction_band_eV": 0.11, "kind": "shallow donor"}, {"charges": "+4/+3", "above_valence_band_eV": null, "below_conduction_band_eV": null}, {"charges": "+3/+2", "above_valence_band_eV": null, "below_conduction_band_eV": null}, {"charges": "+2/+1", "above_valence_band_eV": null, "below_conduction_band_eV": null}, {"charges": "+1/0", "above_valence_band_eV": null, "below_conduction_band_eV": null}]}, "ground_state": {"method": "r²SCAN", "program": "our DFT code", "energy_above_hull_meV_per_atom": 0, "magnetic_order": "none"}, "notes_on_the_results": {"notes": ["VASP then relaxed the perfect cell and seven of the defect's structures in HSE06, on the same lattice. The perfect cell's atoms moved by up to 0.01 Å, which gained 0.03 eV, and the defect's structures were given the same moves beforehand. The valence-band top is the perfect cell's highest level, moved by r²SCAN's step from its k-point to the true top. The gap of 3.67 eV is HSE06's by our DFT code on r²SCAN's structure, plus the 0.03 eV by which relaxing widened it at the cell's k-point.", "With r²SCAN, VASP also relaxed the states that are stable or nearly so in a larger supercell, of 144 atoms whose images lie 12.2 Å apart, and corrected them likewise. That changed their energies by +0.20 eV at +5 and +0.14 eV at +4. HSE06 wasn't run in that cell, and its energies at those charges are given the same changes.", "As the Fermi level rises through the gap, the defect's charge seems to go from +5 to +4, then +3, then +2, then +1, then 0. (+5/+4) is shallow: no deeper state of its electron was found, and a hydrogen-like model with a calculated band mass of 0.63 free-electron masses binds it by roughly 0.11 eV. (+4/+3) isn't settled: at a charge of +3, its electron might trap itself in so polar a crystal, and no distortion that would trap it was calculated. (+3/+2) isn't settled: at a charge of +3, its electron might trap itself in so polar a crystal, and no distortion that would trap it was calculated. (+2/+1) isn't settled: at a charge of +2, a further electron may well be held like the one before it, but this method can't show by how much. (+1/0) isn't settled: at a charge of +1, a further electron may well be held like the one before it, but this method can't show by how much. It isn't known whether the defect can turn negative.", "Counting from the valence-band top, the study from r²SCAN's energies, in HSE06's gap of 3.64 eV on r²SCAN's structure, has (+5/+4) shallow, about 0.11 eV from the conduction-band bottom by a hydrogen-like model; (+4/+3) not settled; (+3/+2) not settled; (+2/+1) not settled; (+1/0) not settled. Not all of that study's levels are settled.", "At a charge of +5, it has 5 O at 1.57 to 1.69 Å, and one O atom has moved 0.8 Å towards it.", "The defect's own relaxation in HSE06 gained 0.04 eV at +5, 0.06 eV at +4, 0.06 eV at +3, 0.16 eV at +1 and 0.17 eV at −1.", "At a charge of +5 the correction for the cell's size is 1.7 eV. It takes the charge as a point, and hasn't been tested here at so high a charge, so what rests on that state is less sure than usual.", "These further numbers aren't settled. By HSE06's own states, at +5, +4, +3, +1 and −1, (+4/+3) lies 0.82 eV inside the conduction band.", "This defect has no settled list of stable charges in HSE06 or DD-RSH-CAM, so the functionals aren't compared on those, or on whether it has donor or acceptor levels. The one level that can be compared is (+5/+4): r²SCAN, HSE06 and DD-RSH-CAM put it 97%, 97% and 81% of the way up their gaps, and differ by 16% of the gap. In r²SCAN and HSE06 it is taken as shallow, with a hydrogen-like model's depth. Levels that aren't settled in r²SCAN, HSE06 or DD-RSH-CAM are left out of this comparison, and the functionals may differ more on those. These results aren't independent: each hybrid starts from r²SCAN's structures and spins and tries no other charge, and r²SCAN takes HSE06's band edges.", "Across a series of dopants between the atoms in this crystal, r²SCAN, HSE06 and DD-RSH-CAM mostly agree on the trend of the levels that all three give as values. Among 14 dopants, 55 pairs of those levels have the same charges and lie at least 5% of the gap apart in some functional, and all three put 48 of these pairs in the same order. That leaves out any level that one of them doesn't settle, on which they may agree less. On whether a dopant can turn positive, negative, both or neither anywhere in the gap, they agree for 9 of the 9 whose stable charges all three give."]}, "run_times": {"this_property": ["Our DFT code, r²SCAN single point (6 atoms, 147 k-points): 3 s on 4 vCPUs (AMD EPYC).", "Our DFT code, HSE06 single point with band energies (6 atoms, 147 k-points, bands at 5 k-points): 23 s on 16 vCPUs (AMD EPYC).", "Our DFT code, r²SCAN single point with band energies (6 atoms, 243 k-points, bands at 4 k-points): 7 s on 4 vCPUs (AMD EPYC).", "Our DFT code, r²SCAN DFPT Γ-point phonons, permittivity and Born charges with their ground state (6 atoms, 200 k-points, further k-points of its own for the field's response): 23 s on 4 vCPUs (Intel Xeon).", "pydefect, finite-size charge corrections, 51 runs: 2 to 3 s each on 4 vCPUs, summing to 1.9 min.", "Its runs, timed or not, include those on the perfect crystal, and the semilocal search for the defect's structures."]}}